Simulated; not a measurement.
{"formula": "BaO2", "space_group": "C2/c", "property": "self-trapping of a carrier as a small polaron", "of": {"carrier": "electron"}, "method": {"name": "r²SCAN supercell at one k-point, searched from several distortions in PBEsol, with the carrier's self-interaction avoided by taking its energy from an orbital of the distorted, neutral cell and its forces from a run with a twentieth of it, and corrected for the cell's size", "program": "VASP 6.6.1, with our DFT code for the permittivities, and pydefect 0.10.1 for the correction", "known_error": "In 34 cases in oxides and halides, of which only three were free holes, it agreed with measurement on whether a carrier traps itself."}, "notes": ["The remaining notes are on the crystal's structure and ground state.", "The gap in r²SCAN is typically 20 to 30% too narrow, by our tests."], "caution": "Some of these results are doubtful; see the notes after them.", "values": {"trapping_energy_eV": null}, "structure": {"cell": {"a": 6.978, "b": 4.308, "c": 6.764, "beta": 101.95}, "sites": [["Ba", "4e", 0, 0.1712, 0.25], ["O", "8f", 0.1882, 0.371, 0.9433]], "relaxed_in": "r²SCAN", "starting_structure": "a calculated one from the Alexandria database"}, "ground_state": {"method": "r²SCAN", "program": "our DFT code", "energy_above_hull_meV_per_atom": 32, "magnetic_order": "none"}, "notes_on_the_results": {"notes": ["The supercell has 54 atoms, and its images lie 9.5 Å apart. In that cell, at one mean-value k-point, away from Γ, VASP relaxed two starting distortions with PBEsol, and then with r²SCAN the two lowest that stayed localised. In r²SCAN, at that k-point, the undistorted cell's lowest empty orbital is 73% on Ba and 27% on O, counting only what lies within spheres about the atoms, which would miss much of it if it is s-like. The electron's level is the energy of the lowest empty orbital of the distorted, neutral cell.", "Self-trapping energy: not settled, since from one starting structure its level reached the other band edge, which a semilocal gap puts too near, and the method can't follow it there.", "In the lowest localised structure that was reached in r²SCAN, by a relaxation that didn't finish, the electron gains 2.62 eV over a free one at the conduction-band bottom, and its level lies 4.29 eV below that edge. That energy includes anything that the crystal would gain by the same distortion without the electron. These numbers, and the structure below, are only for information and may be wrong.", "The carrier is shared by two O that were already bonded, and hold 43% of its orbital each. Their bond lengthens from 1.48 to 1.86 Å. The first O's 5 bonds to Ba, of 2.58 to 2.96 Å, change by between −0.19 and +0.03 Å.", "These energies already include pydefect's correction for the cell's small size, mostly for the ions' polarisation beyond it. It lowers the electron's energy by 0.38 eV and deepens its level by 0.84 eV, but those parts depend on the supercell. The correction uses a high-frequency permittivity of 3.4 to 3.6 by axis, and a static permittivity of 13.2 to 19.2 by axis.", "The remaining notes are on the crystal's structure and ground state.", "The crystal lies 32 meV per atom above another structure of this formula, a measured one (COD 9013413) in space group I4/mmm."]}, "run_times": {"this_property": ["Our DFT code, r²SCAN single point (6 atoms, 96 k-points): 5 s on 4 vCPUs (AMD EPYC).", "Our DFT code, r²SCAN DFPT Γ-point phonons, permittivity and Born charges with their ground state (6 atoms, 96 k-points, further k-points of its own for the field's response): 13 s on 16 vCPUs (AMD EPYC).", "pydefect, finite-size charge corrections, 4 runs: 2 to 3 s each on 4 vCPUs, summing to 10 s."]}}